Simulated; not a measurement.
{"formula": "SiTe", "space_group": "Cmc2_1", "property": "quasiparticle band gap", "method": {"name": "G₀W₀ from r²SCAN, without phonons or spin–orbit coupling, but for the values that name the coupling", "program": "dft", "known_error": "In our tests on 16 semiconductors with heavy atoms, none an oxide, G₀W₀ from r²SCAN missed the measured band gap by 0.2 eV on average without spin–orbit coupling, and by 0.13 with it."}, "notes": ["For the gap with spin–orbit coupling, each band edge is moved as the coupling moves it in r²SCAN.", "The DFT code gives the quasiparticle levels, and our own scripts extrapolate them in plane waves and k-points and interpolate them onto a denser mesh of k-points.", "Coordinates of k are in the reciprocal axes of the conventional cell."], "caution": "Some of these results are doubtful; see the notes after them.", "values": {"band_gap_eV": 1.19, "gap_type": "indirect", "valence_top_at": "near k = (0.13, 1, 0.07)", "conduction_bottom_at": "zone-boundary point k = (0.5, 0.5, 0)", "least_direct_gap_eV": 1.35, "least_direct_gap_at": "zone-boundary point k = (0.5, 0.5, 0)", "numerical_error_eV": 0.06, "quasiparticle_weight_at_valence_top": 0.76, "quasiparticle_weight_at_conduction_bottom": 0.77, "gap_between_the_same_states_in_r²SCAN_eV": 0.68, "gap_between_the_same_states_with_bare_exchange_eV": 5.2, "band_gap_with_spin_orbit_eV": 1.13, "least_direct_gap_with_spin_orbit_eV": 1.32}, "measured": ["Measured on SiTe (amorphous): optical gap 1.24 eV (mobility edge to mobility edge transition, pump-probe reflectivity)."], "structure": {"cell": {"a": 3.839, "b": 14.69, "c": 4.066}, "sites": [["Si", "4a", 0, 0.0414, 0], ["Te", "4a", 0, 0.3496, 0.3936]], "relaxed_in": "r²SCAN+rVV10", "starting_structure": "a calculated one from the Alexandria database"}, "ground_state": {"method": "r²SCAN+rVV10", "program": "dft", "energy_above_hull_meV_per_atom": 58, "band_gap_eV": 0.66, "band_gap_with_spin_orbit_eV": 0.6, "magnetic_order": "none"}, "notes_on_the_results": {"notes": ["Those differ slightly, which adds to the error of any difference between the runs, and can by itself fail a check.", "G₀W₀ starts from r²SCAN without rVV10, whose gap on this structure is 0.67 eV.", "On 144 k-points, with the screening and the empty bands cut off at 100 eV, G₀W₀'s gap is an unconverged 1.12 eV. Extrapolating the mesh, from 72 and 144 points, changes that by +0.01 eV. Extrapolating the basis, by runs with harder PAW files and cutoffs of up to 400 eV on a coarser mesh, and by a remainder that is fitted to higher cutoffs in small cells, changes it by +0.05 eV. An edge lies between the mesh's points, where the correction is interpolated. The numerical error is about ±0.06 eV, mostly from the basis.", "The remaining notes are on the crystal's structure and ground state.", "The crystal's relaxation began in space group P2_1 with 4 atoms in the primitive cell, and ended within 0.03 Å of the higher symmetry of space group Cmc2_1."]}, "run_times": {"this_property": ["G₀W₀@r²SCAN quasiparticle energies with their ground state, 2 runs (4 atoms, 280 bands, 100 eV screening cutoff): 8 s (6 k-points) and 21 s (72 k-points) on 4 vCPUs (Intel Xeon).", "G₀W₀@r²SCAN quasiparticle energies with their ground state (4 atoms, 144 k-points, 280 bands, 100 eV screening cutoff): 22 s on 16 vCPUs (Intel Xeon).", "G₀W₀@r²SCAN quasiparticle energies with their ground state, 2 runs (4 atoms, 6 k-points): 56 s (572 bands, 165 eV screening cutoff) and 5.2 min (1,111 bands, 260 eV screening cutoff) on 4 vCPUs (Intel Xeon).", "G₀W₀@r²SCAN quasiparticle energies with their ground state (4 atoms, 6 k-points, 2,103 bands, 400 eV screening cutoff): 19 min on 16 vCPUs (Intel Xeon).", "r²SCAN+rVV10 single point with band energies, 2 runs (4 atoms, 216 k-points): 9 s (bands at 3 k-points) and 10 s (bands at 42 k-points) on 4 vCPUs (Intel Xeon).", "r²SCAN single point, 2 runs (4 atoms): 5 s (72 k-points) and 8 s (336 k-points) on 4 vCPUs (Intel Xeon).", "r²SCAN single point with band energies, 2 runs (4 atoms, 216 k-points): 8 s (bands at 51 k-points) and 16 s (bands at 203 k-points) on 4 vCPUs.", "r²SCAN+SOC single point with band energies (4 atoms, 189 k-points, with a search for the band edges over many further k-points): 8 s on 16 vCPUs (Intel Xeon).", "r²SCAN single point with band energies (4 atoms, 216 k-points, bands at 3 k-points): 5 s on 4 vCPUs (Intel Xeon).", "Together these used 5.7 vCPU-hours."]}}